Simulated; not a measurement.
{"series": "A film of a polar (Pca2₁) fluorite-type crystal (001), 8 cation planes thick, at the polar bulk's lattice, between Ti-ended TiN(111) electrodes, with 1/2 O removed and 1/2 F added for each outermost cation at the top face", "what_changes": "the film", "about": "These values are gathered from the members' own records, and the series may have further members that aren't given here. A pair of members is compared in the methods that have both. The methods disagree on it if two put it in opposite orders, each by more than any stated margin, and it's otherwise too close to tell if one is within that margin. Signs are counted likewise. A percentage is null where the mean size is within the margin. Agreement between methods doesn't show that they're right.", "quantities": [{"quantity": "the electron barrier at the top electrode, with the polarisation pointing towards it, with HSE06's band edges, in eV", "methods_and_checks": ["Each is a shorted, periodic stack at 0 K, relaxed in r²SCAN+rVV10 in VASP from one domain, with interfaces that the learned potential PET-MAD proposed. The other methods are single points on that structure. The electrodes are strained onto the film, by amounts and in cells that can differ between members. An alloy is one ordered arrangement. A stack with an electrode of pure Fe, Co or Ni has collinear spin, and any other has no spin, even if it's magnetic. A barrier is the distance from the Fermi level to the film's band edge, extrapolated to its outermost cations along the straight line of the electrostatic potential at its middle's atoms, whose slope is the field. In a polar (001) fluorite that line is fitted with a tail from each face, which falls to 31% a plane, so its field is the one that the middle would have without the faces' distortions. The values with HSE06's edges are r²SCAN+rVV10's, moved by HSE06's shift of the edge in the film's bulk, so for one bulk their changes are r²SCAN+rVV10's own. These ideal interfaces miss our marks against measured ones, which are rough, oxidised and full of defects. Our 52 barriers with HSE06's edges are a mean of 0.6 eV (28%) off, counting three that we couldn't calculate as wholly wrong, and their changes between electrodes 0.47 eV (94%), with 71% of signs right. In GaN the Fermi level always came out too near the valence band, by up to 1.2 eV. In our own tests, HSE06 in the whole stack differed from its edges alone by a mean of 0.15 eV, and by up to 0.7 (25%). An electrode twice as thick moved two stacks' barriers by up to 0.07 eV (3%), and Quantum ESPRESSO matched VASP's PBEsol barriers to a mean of 0.01 eV (under 1%). Faces of nearly the same energy can have very different barriers, and the search can miss a lower one. Between HfO₂, Hf₀.₅Zr₀.₅O₂ and ZrO₂ on one electrode, beyond the usual shift between those films, 30% of the barriers differed by over 0.25 eV (14% of their mean), and the worst by 2.5 eV, which can reverse the change on switching. So such a difference may come from the face that was found, and not from the film or electrode."], "members": [{"member": "HfO₂", "note": "Its cell has 79 Å², with an electrode strained by up to 1%.", "HSE06's edges on r²SCAN+rVV10's line-up": 1.39}, {"member": "Hf₀.₅Zr₀.₅O₂", "note": "Its cell has 79 Å², with an electrode strained by up to 1%. The film is reconstructed at the face that the polarisation points towards, which can move a barrier by several tenths of an eV. It has doubts on spin.", "HSE06's edges on r²SCAN+rVV10's line-up": 1.2}, {"member": "ZrO₂", "note": "Its cell has 80 Å², with an electrode strained by up to 2%. The film is reconstructed at the face that the polarisation points towards, which can move a barrier by several tenths of an eV. It has doubts on carriers that may spill into the film in r²SCAN+rVV10 and a barrier that electrons in the film probably pin.", "HSE06's edges on r²SCAN+rVV10's line-up": 1.09}]}, {"quantity": "the electron barrier at the top electrode, with the polarisation pointing towards it, in eV", "methods_and_checks": ["Each is a shorted, periodic stack at 0 K, relaxed in r²SCAN+rVV10 in VASP from one domain, with interfaces that the learned potential PET-MAD proposed. The other methods are single points on that structure. The electrodes are strained onto the film, by amounts and in cells that can differ between members. An alloy is one ordered arrangement. A stack with an electrode of pure Fe, Co or Ni has collinear spin, and any other has no spin, even if it's magnetic. A barrier is the distance from the Fermi level to the film's band edge, extrapolated to its outermost cations along the straight line of the electrostatic potential at its middle's atoms, whose slope is the field. In a polar (001) fluorite that line is fitted with a tail from each face, which falls to 31% a plane, so its field is the one that the middle would have without the faces' distortions. These ideal interfaces miss our marks against measured ones, which are rough, oxidised and full of defects. Our 52 barriers with HSE06's edges are a mean of 0.6 eV (28%) off, counting three that we couldn't calculate as wholly wrong, and their changes between electrodes 0.47 eV (94%), with 71% of signs right. In GaN the Fermi level always came out too near the valence band, by up to 1.2 eV. In our own tests, HSE06 in the whole stack differed from its edges alone by a mean of 0.15 eV, and by up to 0.7 (25%). An electrode twice as thick moved two stacks' barriers by up to 0.07 eV (3%), and Quantum ESPRESSO matched VASP's PBEsol barriers to a mean of 0.01 eV (under 1%). Faces of nearly the same energy can have very different barriers, and the search can miss a lower one. Between HfO₂, Hf₀.₅Zr₀.₅O₂ and ZrO₂ on one electrode, beyond the usual shift between those films, 30% of the barriers differed by over 0.25 eV (14% of their mean), and the worst by 2.5 eV, which can reverse the change on switching. So such a difference may come from the face that was found, and not from the film or electrode."], "members": [{"member": "HfO₂", "note": "Its cell has 79 Å², with an electrode strained by up to 1%.", "r²SCAN+rVV10": 0.97, "PBEsol": 0.86, "LDA": 0.79, "RPBE": 0.92, "TASK": 1.28}, {"member": "Hf₀.₅Zr₀.₅O₂", "note": "Its cell has 79 Å², with an electrode strained by up to 1%. The film is reconstructed at the face that the polarisation points towards, which can move a barrier by several tenths of an eV. It has doubts on spin.", "r²SCAN+rVV10": 0.77, "PBEsol": 0.66, "LDA": 0.64, "RPBE": 0.69, "TASK": 0.95}, {"member": "ZrO₂", "note": "Its cell has 80 Å², with an electrode strained by up to 2%. The film is reconstructed at the face that the polarisation points towards, which can move a barrier by several tenths of an eV. It has doubts on carriers that may spill into the film in r²SCAN+rVV10 and a barrier that electrons in the film probably pin.", "r²SCAN+rVV10": 0.68, "PBEsol": 0.6, "LDA": 0.57, "RPBE": 0.62, "TASK": 0.81}], "agreement": {"margin": 0.05, "all methods": {"on_each_member's_sign": {"agree": 3, "disagree": 0}, "on_each_pair's_order": {"agree": 3, "disagree": 0}}, "PBEsol against r²SCAN+rVV10": {"on_each_member's_sign": {"agree": 3, "disagree": 0}, "on_each_pair's_order": {"agree": 3, "disagree": 0}, "mean_difference": -0.1, "mean_absolute_difference_as_percent_of_the_mean_size": 12.4, "mean_absolute_difference_in_changes_between_members_as_percent_of_their_mean_size": 10.3}, "LDA against r²SCAN+rVV10": {"on_each_member's_sign": {"agree": 3, "disagree": 0}, "on_each_pair's_order": {"agree": 3, "disagree": 0}, "mean_difference": -0.14, "mean_absolute_difference_as_percent_of_the_mean_size": 17.4, "mean_absolute_difference_in_changes_between_members_as_percent_of_their_mean_size": 24.1}, "RPBE against r²SCAN+rVV10": {"on_each_member's_sign": {"agree": 3, "disagree": 0}, "on_each_pair's_order": {"agree": 3, "disagree": 0}, "mean_difference": -0.0633, "mean_absolute_difference_as_percent_of_the_mean_size": 7.9, "mean_absolute_difference_in_changes_between_members_as_percent_of_their_mean_size": 10.3}, "TASK against r²SCAN+rVV10": {"on_each_member's_sign": {"agree": 3, "disagree": 0}, "on_each_pair's_order": {"agree": 3, "disagree": 0}, "mean_difference": 0.207, "mean_absolute_difference_as_percent_of_the_mean_size": 25.6, "mean_absolute_difference_in_changes_between_members_as_percent_of_their_mean_size": 62.1}}}, {"quantity": "the electron barrier at the top electrode, with the polarisation pointing away from it, with HSE06's band edges, in eV", "methods_and_checks": ["Each is a shorted, periodic stack at 0 K, relaxed in r²SCAN+rVV10 in VASP from one domain, with interfaces that the learned potential PET-MAD proposed. The other methods are single points on that structure. The electrodes are strained onto the film, by amounts and in cells that can differ between members. An alloy is one ordered arrangement. A stack with an electrode of pure Fe, Co or Ni has collinear spin, and any other has no spin, even if it's magnetic. A barrier is the distance from the Fermi level to the film's band edge, extrapolated to its outermost cations along the straight line of the electrostatic potential at its middle's atoms, whose slope is the field. In a polar (001) fluorite that line is fitted with a tail from each face, which falls to 31% a plane, so its field is the one that the middle would have without the faces' distortions. The values with HSE06's edges are r²SCAN+rVV10's, moved by HSE06's shift of the edge in the film's bulk, so for one bulk their changes are r²SCAN+rVV10's own. These ideal interfaces miss our marks against measured ones, which are rough, oxidised and full of defects. Our 52 barriers with HSE06's edges are a mean of 0.6 eV (28%) off, counting three that we couldn't calculate as wholly wrong, and their changes between electrodes 0.47 eV (94%), with 71% of signs right. In GaN the Fermi level always came out too near the valence band, by up to 1.2 eV. In our own tests, HSE06 in the whole stack differed from its edges alone by a mean of 0.15 eV, and by up to 0.7 (25%). An electrode twice as thick moved two stacks' barriers by up to 0.07 eV (3%), and Quantum ESPRESSO matched VASP's PBEsol barriers to a mean of 0.01 eV (under 1%). Faces of nearly the same energy can have very different barriers, and the search can miss a lower one. Between HfO₂, Hf₀.₅Zr₀.₅O₂ and ZrO₂ on one electrode, beyond the usual shift between those films, 30% of the barriers differed by over 0.25 eV (14% of their mean), and the worst by 2.5 eV, which can reverse the change on switching. So such a difference may come from the face that was found, and not from the film or electrode."], "members": [{"member": "HfO₂", "note": "Its cell has 79 Å², with an electrode strained by up to 1%.", "HSE06's edges on r²SCAN+rVV10's line-up": 1.76}, {"member": "Hf₀.₅Zr₀.₅O₂", "note": "Its cell has 79 Å², with an electrode strained by up to 1%. The film is reconstructed at the face that the polarisation points towards, which can move a barrier by several tenths of an eV. It has doubts on spin.", "HSE06's edges on r²SCAN+rVV10's line-up": 1.35}, {"member": "ZrO₂", "note": "Its cell has 80 Å², with an electrode strained by up to 2%. The film is reconstructed at the face that the polarisation points towards, which can move a barrier by several tenths of an eV. It has doubts on carriers that may spill into the film in r²SCAN+rVV10 and a barrier that electrons in the film probably pin.", "HSE06's edges on r²SCAN+rVV10's line-up": 1.18}]}, {"quantity": "the electron barrier at the top electrode, with the polarisation pointing away from it, in eV", "methods_and_checks": ["Each is a shorted, periodic stack at 0 K, relaxed in r²SCAN+rVV10 in VASP from one domain, with interfaces that the learned potential PET-MAD proposed. The other methods are single points on that structure. The electrodes are strained onto the film, by amounts and in cells that can differ between members. An alloy is one ordered arrangement. A stack with an electrode of pure Fe, Co or Ni has collinear spin, and any other has no spin, even if it's magnetic. A barrier is the distance from the Fermi level to the film's band edge, extrapolated to its outermost cations along the straight line of the electrostatic potential at its middle's atoms, whose slope is the field. In a polar (001) fluorite that line is fitted with a tail from each face, which falls to 31% a plane, so its field is the one that the middle would have without the faces' distortions. These ideal interfaces miss our marks against measured ones, which are rough, oxidised and full of defects. Our 52 barriers with HSE06's edges are a mean of 0.6 eV (28%) off, counting three that we couldn't calculate as wholly wrong, and their changes between electrodes 0.47 eV (94%), with 71% of signs right. In GaN the Fermi level always came out too near the valence band, by up to 1.2 eV. In our own tests, HSE06 in the whole stack differed from its edges alone by a mean of 0.15 eV, and by up to 0.7 (25%). An electrode twice as thick moved two stacks' barriers by up to 0.07 eV (3%), and Quantum ESPRESSO matched VASP's PBEsol barriers to a mean of 0.01 eV (under 1%). Faces of nearly the same energy can have very different barriers, and the search can miss a lower one. Between HfO₂, Hf₀.₅Zr₀.₅O₂ and ZrO₂ on one electrode, beyond the usual shift between those films, 30% of the barriers differed by over 0.25 eV (14% of their mean), and the worst by 2.5 eV, which can reverse the change on switching. So such a difference may come from the face that was found, and not from the film or electrode."], "members": [{"member": "HfO₂", "note": "Its cell has 79 Å², with an electrode strained by up to 1%.", "r²SCAN+rVV10": 1.34, "PBEsol": 1.14, "LDA": 1.07, "RPBE": 1.23, "TASK": 1.71}, {"member": "Hf₀.₅Zr₀.₅O₂", "note": "Its cell has 79 Å², with an electrode strained by up to 1%. The film is reconstructed at the face that the polarisation points towards, which can move a barrier by several tenths of an eV. It has doubts on spin.", "r²SCAN+rVV10": 0.93, "PBEsol": 0.78, "LDA": 0.75, "RPBE": 0.82, "TASK": 1.13}, {"member": "ZrO₂", "note": "Its cell has 80 Å², with an electrode strained by up to 2%. The film is reconstructed at the face that the polarisation points towards, which can move a barrier by several tenths of an eV. It has doubts on carriers that may spill into the film in r²SCAN+rVV10 and a barrier that electrons in the film probably pin.", "r²SCAN+rVV10": 0.77, "PBEsol": 0.63, "LDA": 0.61, "RPBE": 0.66, "TASK": 0.93}], "agreement": {"margin": 0.05, "all methods": {"on_each_member's_sign": {"agree": 3, "disagree": 0}, "on_each_pair's_order": {"agree": 3, "disagree": 0}}, "PBEsol against r²SCAN+rVV10": {"on_each_member's_sign": {"agree": 3, "disagree": 0}, "on_each_pair's_order": {"agree": 3, "disagree": 0}, "mean_difference": -0.163, "mean_absolute_difference_as_percent_of_the_mean_size": 16.1, "mean_absolute_difference_in_changes_between_members_as_percent_of_their_mean_size": 10.5}, "LDA against r²SCAN+rVV10": {"on_each_member's_sign": {"agree": 3, "disagree": 0}, "on_each_pair's_order": {"agree": 3, "disagree": 0}, "mean_difference": -0.203, "mean_absolute_difference_as_percent_of_the_mean_size": 20.1, "mean_absolute_difference_in_changes_between_members_as_percent_of_their_mean_size": 19.3}, "RPBE against r²SCAN+rVV10": {"on_each_member's_sign": {"agree": 3, "disagree": 0}, "on_each_pair's_order": {"agree": 3, "disagree": 0}, "mean_difference": -0.11, "mean_absolute_difference_as_percent_of_the_mean_size": 10.9, "mean_absolute_difference_in_changes_between_members_as_percent_of_their_mean_size": 0.0}, "TASK against r²SCAN+rVV10": {"on_each_member's_sign": {"agree": 3, "disagree": 0}, "on_each_pair's_order": {"agree": 3, "disagree": 0}, "mean_difference": 0.243, "mean_absolute_difference_as_percent_of_the_mean_size": 24.0, "mean_absolute_difference_in_changes_between_members_as_percent_of_their_mean_size": 36.8}}}, {"quantity": "the upward polarisation in the film's middle, as a share of the bulk's at the same strain, after relaxing from the upward state", "methods_and_checks": ["Each is a shorted, periodic stack at 0 K, relaxed in r²SCAN+rVV10 in VASP from one domain, with interfaces that the learned potential PET-MAD proposed. The other methods are single points on that structure. The electrodes are strained onto the film, by amounts and in cells that can differ between members. An alloy is one ordered arrangement. A stack with an electrode of pure Fe, Co or Ni has collinear spin, and any other has no spin, even if it's magnetic. The barriers' changes on switching also miss our mark. Eight are a mean of 0.7 eV (130%) from measured ones, which is worse than guessing no change. SrRuO₃'s screening length on BaTiO₃ is 2.1 and 3.4 times two measured ones. An electrode twice as thick moved two stacks' changes by 0.05 eV (14 and 10%). Faces of nearly the same energy can have very different barriers, and the search can miss a lower one. Between HfO₂, Hf₀.₅Zr₀.₅O₂ and ZrO₂ on one electrode, beyond the usual shift between those films, 30% of the barriers differed by over 0.25 eV (14% of their mean), and the worst by 2.5 eV, which can reverse the change on switching. So such a difference may come from the face that was found, and not from the film or electrode."], "members": [{"member": "HfO₂", "note": "Its cell has 79 Å², with an electrode strained by up to 1%.", "r²SCAN+rVV10": 0.97}, {"member": "Hf₀.₅Zr₀.₅O₂", "note": "Its cell has 79 Å², with an electrode strained by up to 1%. The film is reconstructed at the face that the polarisation points towards, which can move a barrier by several tenths of an eV. It has doubts on spin.", "r²SCAN+rVV10": 0.97}, {"member": "ZrO₂", "note": "Its cell has 80 Å², with an electrode strained by up to 2%. The film is reconstructed at the face that the polarisation points towards, which can move a barrier by several tenths of an eV. It has doubts on carriers that may spill into the film in r²SCAN+rVV10 and a barrier that electrons in the film probably pin.", "r²SCAN+rVV10": 0.94}]}, {"quantity": "the downward polarisation in the film's middle, as a share of the bulk's at the same strain, after relaxing from the downward state", "methods_and_checks": ["Each is a shorted, periodic stack at 0 K, relaxed in r²SCAN+rVV10 in VASP from one domain, with interfaces that the learned potential PET-MAD proposed. The other methods are single points on that structure. The electrodes are strained onto the film, by amounts and in cells that can differ between members. An alloy is one ordered arrangement. A stack with an electrode of pure Fe, Co or Ni has collinear spin, and any other has no spin, even if it's magnetic. The barriers' changes on switching also miss our mark. Eight are a mean of 0.7 eV (130%) from measured ones, which is worse than guessing no change. SrRuO₃'s screening length on BaTiO₃ is 2.1 and 3.4 times two measured ones. An electrode twice as thick moved two stacks' changes by 0.05 eV (14 and 10%). Faces of nearly the same energy can have very different barriers, and the search can miss a lower one. Between HfO₂, Hf₀.₅Zr₀.₅O₂ and ZrO₂ on one electrode, beyond the usual shift between those films, 30% of the barriers differed by over 0.25 eV (14% of their mean), and the worst by 2.5 eV, which can reverse the change on switching. So such a difference may come from the face that was found, and not from the film or electrode."], "members": [{"member": "HfO₂", "note": "Its cell has 79 Å², with an electrode strained by up to 1%.", "r²SCAN+rVV10": 0.98}, {"member": "Hf₀.₅Zr₀.₅O₂", "note": "Its cell has 79 Å², with an electrode strained by up to 1%. The film is reconstructed at the face that the polarisation points towards, which can move a barrier by several tenths of an eV. It has doubts on spin.", "r²SCAN+rVV10": 0.9}, {"member": "ZrO₂", "note": "Its cell has 80 Å², with an electrode strained by up to 2%. The film is reconstructed at the face that the polarisation points towards, which can move a barrier by several tenths of an eV. It has doubts on carriers that may spill into the film in r²SCAN+rVV10 and a barrier that electrons in the film probably pin.", "r²SCAN+rVV10": 0.88}]}, {"quantity": "the top electrode's electron barrier with the polarisation pointing away from it, less that with it pointing towards it, in eV", "methods_and_checks": ["Each is a shorted, periodic stack at 0 K, relaxed in r²SCAN+rVV10 in VASP from one domain, with interfaces that the learned potential PET-MAD proposed. The other methods are single points on that structure. The electrodes are strained onto the film, by amounts and in cells that can differ between members. An alloy is one ordered arrangement. A stack with an electrode of pure Fe, Co or Ni has collinear spin, and any other has no spin, even if it's magnetic. A barrier is the distance from the Fermi level to the film's band edge, extrapolated to its outermost cations along the straight line of the electrostatic potential at its middle's atoms, whose slope is the field. In a polar (001) fluorite that line is fitted with a tail from each face, which falls to 31% a plane, so its field is the one that the middle would have without the faces' distortions. A cubic electrode on a perovskite starts from one registry in both polarities, and otherwise each polarity has its own lowest interfaces. A change in their bonding can outweigh the imperfect screening, and reverse the sign. The barriers' changes on switching also miss our mark. Eight are a mean of 0.7 eV (130%) from measured ones, which is worse than guessing no change. SrRuO₃'s screening length on BaTiO₃ is 2.1 and 3.4 times two measured ones. An electrode twice as thick moved two stacks' changes by 0.05 eV (14 and 10%). Faces of nearly the same energy can have very different barriers, and the search can miss a lower one. Between HfO₂, Hf₀.₅Zr₀.₅O₂ and ZrO₂ on one electrode, beyond the usual shift between those films, 30% of the barriers differed by over 0.25 eV (14% of their mean), and the worst by 2.5 eV, which can reverse the change on switching. So such a difference may come from the face that was found, and not from the film or electrode."], "members": [{"member": "HfO₂", "note": "Its cell has 79 Å², with an electrode strained by up to 1%.", "r²SCAN+rVV10": 0.37, "PBEsol": 0.28, "LDA": 0.28, "RPBE": 0.31, "TASK": 0.44}, {"member": "Hf₀.₅Zr₀.₅O₂", "note": "Its cell has 79 Å², with an electrode strained by up to 1%. The film is reconstructed at the face that the polarisation points towards, which can move a barrier by several tenths of an eV. It has doubts on spin.", "r²SCAN+rVV10": 0.15, "PBEsol": 0.12, "LDA": 0.11, "RPBE": 0.12, "TASK": 0.18}, {"member": "ZrO₂", "note": "Its cell has 80 Å², with an electrode strained by up to 2%. The film is reconstructed at the face that the polarisation points towards, which can move a barrier by several tenths of an eV. It has doubts on carriers that may spill into the film in r²SCAN+rVV10 and a barrier that electrons in the film probably pin.", "r²SCAN+rVV10": 0.08, "PBEsol": 0.04, "LDA": 0.03, "RPBE": 0.05, "TASK": 0.12}], "agreement": {"margin": 0.05, "all methods": {"on_each_member's_sign": {"agree": 2, "disagree": 0, "too_close_to_tell": 1}, "on_each_pair's_order": {"agree": 3, "disagree": 0}}, "PBEsol against r²SCAN+rVV10": {"on_each_member's_sign": {"agree": 2, "disagree": 0, "too_close_to_tell": 1}, "on_each_pair's_order": {"agree": 3, "disagree": 0}, "mean_difference": -0.0533, "mean_absolute_difference_as_percent_of_the_mean_size": 26.7, "mean_absolute_difference_in_changes_between_members_as_percent_of_their_mean_size": 20.7}, "LDA against r²SCAN+rVV10": {"on_each_member's_sign": {"agree": 2, "disagree": 0, "too_close_to_tell": 1}, "on_each_pair's_order": {"agree": 3, "disagree": 0}, "mean_difference": -0.06, "mean_absolute_difference_as_percent_of_the_mean_size": 30.0, "mean_absolute_difference_in_changes_between_members_as_percent_of_their_mean_size": 17.2}, "RPBE against r²SCAN+rVV10": {"on_each_member's_sign": {"agree": 2, "disagree": 0, "too_close_to_tell": 1}, "on_each_pair's_order": {"agree": 3, "disagree": 0}, "mean_difference": -0.04, "mean_absolute_difference_as_percent_of_the_mean_size": 20.0, "mean_absolute_difference_in_changes_between_members_as_percent_of_their_mean_size": 10.3}, "TASK against r²SCAN+rVV10": {"on_each_member's_sign": {"agree": 3, "disagree": 0}, "on_each_pair's_order": {"agree": 3, "disagree": 0}, "mean_difference": 0.0467, "mean_absolute_difference_as_percent_of_the_mean_size": 23.3, "mean_absolute_difference_in_changes_between_members_as_percent_of_their_mean_size": 13.8}}}, {"quantity": "the top electrode's effective screening length, in Å", "methods_and_checks": ["Each is a shorted, periodic stack at 0 K, relaxed in r²SCAN+rVV10 in VASP from one domain, with interfaces that the learned potential PET-MAD proposed. The other methods are single points on that structure. The electrodes are strained onto the film, by amounts and in cells that can differ between members. An alloy is one ordered arrangement. A stack with an electrode of pure Fe, Co or Ni has collinear spin, and any other has no spin, even if it's magnetic. A barrier is the distance from the Fermi level to the film's band edge, extrapolated to its outermost cations along the straight line of the electrostatic potential at its middle's atoms, whose slope is the field. In a polar (001) fluorite that line is fitted with a tail from each face, which falls to 31% a plane, so its field is the one that the middle would have without the faces' distortions. The effective screening length is ε₀ times the barrier's change on switching, over the displacement field's. A cubic electrode on a perovskite starts from one registry in both polarities, and otherwise each polarity has its own lowest interfaces. A change in their bonding can outweigh the imperfect screening, and reverse the sign. The barriers' changes on switching also miss our mark. Eight are a mean of 0.7 eV (130%) from measured ones, which is worse than guessing no change. SrRuO₃'s screening length on BaTiO₃ is 2.1 and 3.4 times two measured ones. An electrode twice as thick moved two stacks' changes by 0.05 eV (14 and 10%). Faces of nearly the same energy can have very different barriers, and the search can miss a lower one. Between HfO₂, Hf₀.₅Zr₀.₅O₂ and ZrO₂ on one electrode, beyond the usual shift between those films, 30% of the barriers differed by over 0.25 eV (14% of their mean), and the worst by 2.5 eV, which can reverse the change on switching. So such a difference may come from the face that was found, and not from the film or electrode."], "members": [{"member": "HfO₂", "note": "Its cell has 79 Å², with an electrode strained by up to 1%.", "r²SCAN+rVV10": 0.03}, {"member": "Hf₀.₅Zr₀.₅O₂", "note": "Its cell has 79 Å², with an electrode strained by up to 1%. The film is reconstructed at the face that the polarisation points towards, which can move a barrier by several tenths of an eV. It has doubts on spin.", "r²SCAN+rVV10": 0.013}, {"member": "ZrO₂", "note": "Its cell has 80 Å², with an electrode strained by up to 2%. The film is reconstructed at the face that the polarisation points towards, which can move a barrier by several tenths of an eV. It has doubts on carriers that may spill into the film in r²SCAN+rVV10 and a barrier that electrons in the film probably pin.", "r²SCAN+rVV10": 0.008}]}, {"quantity": "the built-in voltage, as the top's electron barrier less the bottom's at no displacement field, in V", "methods_and_checks": ["Each is a shorted, periodic stack at 0 K, relaxed in r²SCAN+rVV10 in VASP from one domain, with interfaces that the learned potential PET-MAD proposed. The other methods are single points on that structure. The electrodes are strained onto the film, by amounts and in cells that can differ between members. An alloy is one ordered arrangement. A stack with an electrode of pure Fe, Co or Ni has collinear spin, and any other has no spin, even if it's magnetic. A barrier is the distance from the Fermi level to the film's band edge, extrapolated to its outermost cations along the straight line of the electrostatic potential at its middle's atoms, whose slope is the field. In a polar (001) fluorite that line is fitted with a tail from each face, which falls to 31% a plane, so its field is the one that the middle would have without the faces' distortions. The four built-in voltages that we checked against measurements were a mean of 1.3 V (about 190%) off, and two had the wrong sign. Faces of nearly the same energy can have very different barriers, and the search can miss a lower one. Between HfO₂, Hf₀.₅Zr₀.₅O₂ and ZrO₂ on one electrode, beyond the usual shift between those films, 30% of the barriers differed by over 0.25 eV (14% of their mean), and the worst by 2.5 eV, which can reverse the change on switching. So such a difference may come from the face that was found, and not from the film or electrode."], "members": [{"member": "HfO₂", "note": "Its cell has 79 Å², with an electrode strained by up to 1%.", "r²SCAN+rVV10": -0.04, "PBEsol": -0.01, "LDA": -0.03, "RPBE": -0.05, "TASK": -0.07}, {"member": "Hf₀.₅Zr₀.₅O₂", "note": "Its cell has 79 Å², with an electrode strained by up to 1%. The film is reconstructed at the face that the polarisation points towards, which can move a barrier by several tenths of an eV. It has doubts on spin.", "r²SCAN+rVV10": 0.2, "PBEsol": 0.19, "LDA": 0.18, "RPBE": 0.2, "TASK": 0.22}, {"member": "ZrO₂", "note": "Its cell has 80 Å², with an electrode strained by up to 2%. The film is reconstructed at the face that the polarisation points towards, which can move a barrier by several tenths of an eV. It has doubts on carriers that may spill into the film in r²SCAN+rVV10 and a barrier that electrons in the film probably pin.", "r²SCAN+rVV10": 0.18, "PBEsol": 0.13, "LDA": 0.12, "RPBE": 0.17, "TASK": 0.3}], "agreement": {"margin": 0.05, "all methods": {"on_each_member's_sign": {"agree": 2, "disagree": 0, "too_close_to_tell": 1}, "on_each_pair's_order": {"agree": 2, "disagree": 1}}, "PBEsol against r²SCAN+rVV10": {"on_each_member's_sign": {"agree": 2, "disagree": 0, "too_close_to_tell": 1}, "on_each_pair's_order": {"agree": 2, "disagree": 0, "too_close_to_tell": 1}, "mean_difference": -0.01, "mean_absolute_difference_as_percent_of_the_mean_size": 21.4, "mean_absolute_difference_in_changes_between_members_as_percent_of_their_mean_size": 33.3}, "LDA against r²SCAN+rVV10": {"on_each_member's_sign": {"agree": 2, "disagree": 0, "too_close_to_tell": 1}, "on_each_pair's_order": {"agree": 2, "disagree": 0, "too_close_to_tell": 1}, "mean_difference": -0.0233, "mean_absolute_difference_as_percent_of_the_mean_size": 21.4, "mean_absolute_difference_in_changes_between_members_as_percent_of_their_mean_size": 29.2}, "RPBE against r²SCAN+rVV10": {"on_each_member's_sign": {"agree": 2, "disagree": 0, "too_close_to_tell": 1}, "on_each_pair's_order": {"agree": 2, "disagree": 0, "too_close_to_tell": 1}, "mean_difference": -0.00667, "mean_absolute_difference_as_percent_of_the_mean_size": 4.8, "mean_absolute_difference_in_changes_between_members_as_percent_of_their_mean_size": 4.2}, "TASK against r²SCAN+rVV10": {"on_each_member's_sign": {"agree": 2, "disagree": 0, "too_close_to_tell": 1}, "on_each_pair's_order": {"agree": 2, "disagree": 0, "too_close_to_tell": 1}, "mean_difference": 0.0367, "mean_absolute_difference_as_percent_of_the_mean_size": 40.5, "mean_absolute_difference_in_changes_between_members_as_percent_of_their_mean_size": 62.5}}}, {"quantity": "the energy polarised upwards less downwards, in J/m²", "methods_and_checks": ["Each is a shorted, periodic stack at 0 K, relaxed in r²SCAN+rVV10 in VASP from one domain, with interfaces that the learned potential PET-MAD proposed. The other methods are single points on that structure. The electrodes are strained onto the film, by amounts and in cells that can differ between members. An alloy is one ordered arrangement. A stack with an electrode of pure Fe, Co or Ni has collinear spin, and any other has no spin, even if it's magnetic. These energies have no measured values to be checked against. Faces of nearly the same energy can have very different barriers, and the search can miss a lower one. Between HfO₂, Hf₀.₅Zr₀.₅O₂ and ZrO₂ on one electrode, beyond the usual shift between those films, 30% of the barriers differed by over 0.25 eV (14% of their mean), and the worst by 2.5 eV, which can reverse the change on switching. So such a difference may come from the face that was found, and not from the film or electrode."], "members": [{"member": "HfO₂", "note": "Its cell has 79 Å², with an electrode strained by up to 1%.", "r²SCAN+rVV10": -0.2, "PBEsol": -0.2, "LDA": -0.23, "RPBE": -0.16}, {"member": "Hf₀.₅Zr₀.₅O₂", "note": "Its cell has 79 Å², with an electrode strained by up to 1%. The film is reconstructed at the face that the polarisation points towards, which can move a barrier by several tenths of an eV. It has doubts on spin.", "r²SCAN+rVV10": -0.19, "PBEsol": -0.1, "LDA": -0.04, "RPBE": -0.22}, {"member": "ZrO₂", "note": "Its cell has 80 Å², with an electrode strained by up to 2%. The film is reconstructed at the face that the polarisation points towards, which can move a barrier by several tenths of an eV. It has doubts on carriers that may spill into the film in r²SCAN+rVV10 and a barrier that electrons in the film probably pin.", "r²SCAN+rVV10": -0.26, "PBEsol": -0.22, "LDA": -0.16, "RPBE": -0.32}], "agreement": {"margin": 0.03, "all methods": {"on_each_member's_sign": {"agree": 3, "disagree": 0}, "on_each_pair's_order": {"agree": 1, "disagree": 2}}, "PBEsol against r²SCAN+rVV10": {"on_each_member's_sign": {"agree": 3, "disagree": 0}, "on_each_pair's_order": {"agree": 1, "disagree": 0, "too_close_to_tell": 2}, "mean_difference": 0.0433, "mean_absolute_difference_as_percent_of_the_mean_size": 20.0, "mean_absolute_difference_in_changes_between_members_as_percent_of_their_mean_size": 128.6}, "LDA against r²SCAN+rVV10": {"on_each_member's_sign": {"agree": 3, "disagree": 0}, "on_each_pair's_order": {"agree": 1, "disagree": 1, "too_close_to_tell": 1}, "mean_difference": 0.0733, "mean_absolute_difference_as_percent_of_the_mean_size": 43.1, "mean_absolute_difference_in_changes_between_members_as_percent_of_their_mean_size": 257.1}, "RPBE against r²SCAN+rVV10": {"on_each_member's_sign": {"agree": 3, "disagree": 0}, "on_each_pair's_order": {"agree": 2, "disagree": 0, "too_close_to_tell": 1}, "mean_difference": -0.0167, "mean_absolute_difference_as_percent_of_the_mean_size": 20.0, "mean_absolute_difference_in_changes_between_members_as_percent_of_their_mean_size": 142.9}}}, {"quantity": "the energy of the change, with the film polarised upwards, in eV for each atom or OH added, removed or replaced, against the gases' molecules", "methods_and_checks": ["Each is a shorted, periodic stack at 0 K, relaxed in r²SCAN+rVV10 in VASP from one domain, with interfaces that the learned potential PET-MAD proposed. The other methods are single points on that structure. The electrodes are strained onto the film, by amounts and in cells that can differ between members. An alloy is one ordered arrangement. A stack with an electrode of pure Fe, Co or Ni has collinear spin, and any other has no spin, even if it's magnetic. These energies have no measured values to be checked against. Faces of nearly the same energy can have very different barriers, and the search can miss a lower one. Between HfO₂, Hf₀.₅Zr₀.₅O₂ and ZrO₂ on one electrode, beyond the usual shift between those films, 30% of the barriers differed by over 0.25 eV (14% of their mean), and the worst by 2.5 eV, which can reverse the change on switching. So such a difference may come from the face that was found, and not from the film or electrode."], "members": [{"member": "HfO₂", "note": "Its cell has 79 Å², with an electrode strained by up to 1%.", "r²SCAN+rVV10": 0.58, "PBEsol": 0.6, "LDA": 0.62, "RPBE": 0.55}, {"member": "Hf₀.₅Zr₀.₅O₂", "note": "Its cell has 79 Å², with an electrode strained by up to 1%. The film is reconstructed at the face that the polarisation points towards, which can move a barrier by several tenths of an eV. It has doubts on spin.", "r²SCAN+rVV10": 0.64, "PBEsol": 0.75, "LDA": 0.9, "RPBE": 0.47}, {"member": "ZrO₂", "note": "Its cell has 80 Å², with an electrode strained by up to 2%. The film is reconstructed at the face that the polarisation points towards, which can move a barrier by several tenths of an eV. It has doubts on carriers that may spill into the film in r²SCAN+rVV10 and a barrier that electrons in the film probably pin.", "r²SCAN+rVV10": 0.48, "PBEsol": 0.57, "LDA": 0.73, "RPBE": 0.3}], "agreement": {"margin": 0.05, "all methods": {"on_each_member's_sign": {"agree": 3, "disagree": 0}, "on_each_pair's_order": {"agree": 1, "disagree": 2}}, "PBEsol against r²SCAN+rVV10": {"on_each_member's_sign": {"agree": 3, "disagree": 0}, "on_each_pair's_order": {"agree": 2, "disagree": 0, "too_close_to_tell": 1}, "mean_difference": 0.0733, "mean_absolute_difference_as_percent_of_the_mean_size": 12.9, "mean_absolute_difference_in_changes_between_members_as_percent_of_their_mean_size": 56.2}, "LDA against r²SCAN+rVV10": {"on_each_member's_sign": {"agree": 3, "disagree": 0}, "on_each_pair's_order": {"agree": 2, "disagree": 1}, "mean_difference": 0.183, "mean_absolute_difference_as_percent_of_the_mean_size": 32.4, "mean_absolute_difference_in_changes_between_members_as_percent_of_their_mean_size": 137.5}, "RPBE against r²SCAN+rVV10": {"on_each_member's_sign": {"agree": 3, "disagree": 0}, "on_each_pair's_order": {"agree": 2, "disagree": 1}, "mean_difference": -0.127, "mean_absolute_difference_as_percent_of_the_mean_size": 22.4, "mean_absolute_difference_in_changes_between_members_as_percent_of_their_mean_size": 93.8}}}, {"quantity": "the energy of the change, with the film polarised downwards, in eV for each atom or OH added, removed or replaced, against the gases' molecules", "methods_and_checks": ["Each is a shorted, periodic stack at 0 K, relaxed in r²SCAN+rVV10 in VASP from one domain, with interfaces that the learned potential PET-MAD proposed. The other methods are single points on that structure. The electrodes are strained onto the film, by amounts and in cells that can differ between members. An alloy is one ordered arrangement. A stack with an electrode of pure Fe, Co or Ni has collinear spin, and any other has no spin, even if it's magnetic. These energies have no measured values to be checked against. Faces of nearly the same energy can have very different barriers, and the search can miss a lower one. Between HfO₂, Hf₀.₅Zr₀.₅O₂ and ZrO₂ on one electrode, beyond the usual shift between those films, 30% of the barriers differed by over 0.25 eV (14% of their mean), and the worst by 2.5 eV, which can reverse the change on switching. So such a difference may come from the face that was found, and not from the film or electrode."], "members": [{"member": "HfO₂", "note": "Its cell has 79 Å², with an electrode strained by up to 1%.", "r²SCAN+rVV10": 0.9, "PBEsol": 0.92, "LDA": 0.99, "RPBE": 0.81}, {"member": "Hf₀.₅Zr₀.₅O₂", "note": "Its cell has 79 Å², with an electrode strained by up to 1%. The film is reconstructed at the face that the polarisation points towards, which can move a barrier by several tenths of an eV. It has doubts on spin.", "r²SCAN+rVV10": 0.95, "PBEsol": 0.92, "LDA": 0.97, "RPBE": 0.83}, {"member": "ZrO₂", "note": "Its cell has 80 Å², with an electrode strained by up to 2%. The film is reconstructed at the face that the polarisation points towards, which can move a barrier by several tenths of an eV. It has doubts on carriers that may spill into the film in r²SCAN+rVV10 and a barrier that electrons in the film probably pin.", "r²SCAN+rVV10": 0.91, "PBEsol": 0.93, "LDA": 0.98, "RPBE": 0.84}], "agreement": {"margin": 0.05, "all methods": {"on_each_member's_sign": {"agree": 3, "disagree": 0}, "on_each_pair's_order": {"agree": 0, "disagree": 0, "too_close_to_tell": 3}}, "PBEsol against r²SCAN+rVV10": {"on_each_member's_sign": {"agree": 3, "disagree": 0}, "on_each_pair's_order": {"agree": 0, "disagree": 0, "too_close_to_tell": 3}, "mean_difference": 0.00333, "mean_absolute_difference_as_percent_of_the_mean_size": 2.5, "mean_absolute_difference_in_changes_between_members_as_percent_of_their_mean_size": null}, "LDA against r²SCAN+rVV10": {"on_each_member's_sign": {"agree": 3, "disagree": 0}, "on_each_pair's_order": {"agree": 0, "disagree": 0, "too_close_to_tell": 3}, "mean_difference": 0.06, "mean_absolute_difference_as_percent_of_the_mean_size": 6.5, "mean_absolute_difference_in_changes_between_members_as_percent_of_their_mean_size": null}, "RPBE against r²SCAN+rVV10": {"on_each_member's_sign": {"agree": 3, "disagree": 0}, "on_each_pair's_order": {"agree": 0, "disagree": 0, "too_close_to_tell": 3}, "mean_difference": -0.0933, "mean_absolute_difference_as_percent_of_the_mean_size": 10.1, "mean_absolute_difference_in_changes_between_members_as_percent_of_their_mean_size": null}}}]}